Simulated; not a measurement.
{"material": "amorphous SiO₂/largely crystalline HfO₂ with an oxide layer of Rb", "family": "dipole layers between amorphous silica and largely crystalline hafnia", "design": {"dopant": "Rb", "codopant": null, "share": 50}, "added_cations_1e14_per_cm2": {"Rb": 7.26}, "method": "Learned potentials made this structure. NEP89 quenched the two films, and PET-MAD relaxed them, and then, with every mass set to 25 u, melted the middle of the stack at 5000 K, held it at 3200 K for 4.5 ps, cooled it to 1400 K in 9 ps and then to 100 K, and relaxed it. r²SCAN at 500 eV (PAW, Γ point, dipole correction) then relaxed it for up to 12 steps, towards 0.12 eV/Å. Atoms tagged 0 stayed where the potentials put them, and those tagged 2 moved as one body. The undoped stacks' and crystalline oxides' values were calculated beforehand in the DFT code, with the same PAW files. A threshold shift is the vacuum step of a blank, which is the same stack with a layer of HfO₂, less this stack's.", "check_against_measurements": "This method missed its check: for six elements, differences between mean shifts were 0.32 V off, where 0.25 was allowed and predicting no change gives 0.44. That supports a large change's direction, and not its size. The other quantities are unchecked. No measured shift was compared for Rb.", "limits": "There is no silicon channel, gate metal or fixed charge, and the layer was put at the interface by hand. The potentials have no explicit long-range electrostatics. PET-MAD's energies favour large dipoles more than r²SCAN's do, so it probably exaggerates differences between layers. The slab's free faces can set its gap. The melt's height is fixed by an assumed volume for each oxide, which the added thickness mostly repeats.", "note": "This is one small glass. Its step scatters from glass to glass by 0.6 to 1.2 V, depending on the layer, so only the mean of many is a prediction. A state's shares are as the DFT code divides it among the atoms, and another division would give other shares.", "zero_of_the_shifts": "The blank only adds HfO₂ to HfO₂, which should shift nothing, yet its vacuum step lies 0.26 ± 0.05 V from that of the stack with no layer, for an unknown cause. So the zero of these shifts is unsure by about that much, and those from the blank were mostly more negative than the measured ones.", "threshold_shift_of_all_cells_V": {"mean": -2.166, "standard_error": 0.126, "cells": 112, "mean_from_the_stack_with_no_layer": -1.906}, "r2SCAN": {"vacuum_step_hafnia_less_silica_eV": -2.248, "slab_gap_eV": 2.671, "highest_filled_state_shares": {"O": 0.94, "Si": 0.05, "Hf": 0.0, "Rb": 0.01}, "lowest_empty_state_shares": {"O": 0.46, "Si": 0.02, "Hf": 0.32, "Rb": 0.2}, "threshold_shift_V": 1.077, "largest_force_left_eV_per_angstrom": 0.241, "dopants": {"Rb": {"effective_coordination_number": 5.11, "oxygen_bond_angstrom": 2.853, "share_of_its_oxygens_on_Si": 0.6, "share_of_its_oxygens_on_Hf": 0.4}}, "Si_O_Si_bridges": 46, "oxygens_on_one_Si": 4, "O_O_bonds": 0}, "structure_from_the_learned_potentials": {"cell_angstrom": [10.5, 10.5, 29.0], "elements": "O O O O O Si Si O O O O O O O Si O O Si O O O Si Si Si Si O O Si O O O Si O Si O O O O O O O Si O O O Si O Si O O Si Si O O Si O Si O O Si Si O O O Si O Si O O Si O Si Hf Hf Hf Hf Hf O O O O Hf O O Hf O Hf Hf Hf O O O O Hf O Hf O O O O O O O O O O O O O O O Hf Hf O Hf O Hf O O O Hf O Hf O O O O Hf O Hf O Hf Hf Hf O O O O O O O O O Hf Rb O Rb Rb Rb O Rb Rb O Rb Rb O", "tags": "111011110011111000011110100010110000011011011000010000010010110001100001212121212122212122111222111222212211211212212212111122111111212212212211111111111111", "positions_angstrom": [[2.976, 8.603, 12.454], [2.331, 7.518, 10.135], [2.141, 4.605, 9.864], [6.349, 4.383, 5.563], [6.894, 8.924, 9.047], [3.152, 7.261, 11.49], [1.894, 4.497, 11.442], [4.754, 7.226, 11.207], [3.03, 7.819, 5.916], [0.044, 4.913, 8.294], [10.4, 0.286, 9.798], [8.041, 3.562, 11.893], [8.883, 9.816, 11.762], [6.125, 5.133, 11.362], [2.552, 10.094, 11.852], [4.617, 9.996, 6.084], [5.6, 1.878, 5.57], [1.66, 4.864, 8.35], [2.139, 3.711, 7.318], [2.526, 5.88, 12.134], [9.735, 7.42, 12.394], [6.493, 3.552, 11.225], [2.463, 8.83, 9.18], [7.954, 4.515, 5.828], [6.182, 6.618, 10.641], [3.749, 8.804, 8.264], [10.024, 2.492, 7.249], [2.183, 3.877, 5.697], [6.524, 2.913, 9.762], [4.959, 3.397, 7.643], [0.991, 10.363, 12.253], [9.532, 3.233, 11.283], [3.728, 3.622, 5.267], [8.817, 10.15, 5.964], [9.662, 0.844, 5.232], [1.021, 2.878, 5.102], [1.15, 9.013, 8.262], [3.91, 2.576, 14.288], [6.342, 6.372, 9.071], [2.187, 6.271, 7.755], [0.27, 4.234, 11.738], [3.928, 2.359, 12.712], [5.723, 0.973, 8.042], [9.608, 8.352, 9.757], [2.688, 10.036, 10.255], [6.803, 7.678, 8.114], [1.872, 5.429, 5.288], [10.202, 9.527, 8.746], [5.679, 7.827, 6.945], [3.512, 0.739, 12.487], [5.149, 3.364, 6.015], [10.038, 2.383, 5.621], [9.385, 9.998, 7.465], [8.171, 4.303, 7.443], [5.798, 0.552, 6.46], [4.092, 2.059, 9.929], [9.48, 3.697, 8.191], [8.848, 3.365, 5.081], [9.883, 1.788, 11.931], [4.233, 8.568, 6.75], [8.946, 8.177, 11.261], [9.341, 3.152, 9.701], [7.244, 10.468, 6.08], [8.555, 5.945, 5.311], [9.135, 7.288, 6.03], [5.497, 2.738, 12.257], [5.187, 2.326, 8.856], [8.223, 7.359, 7.389], [0.26, 7.228, 6.208], [1.817, 6.752, 6.243], [8.934, 8.699, 5.229], [10.141, 0.281, 11.39], [0.97, 1.348, 23.482], [5.306, 4.94, 19.79], [3.564, 3.098, 22.398], [10.041, 8.358, 19.766], [8.813, 6.598, 22.374], [3.807, 3.098, 20.285], [2.448, 4.846, 22.102], [6.563, 1.575, 18.14], [7.693, 4.849, 22.09], [2.867, 3.106, 18.615], [4.935, 3.102, 23.871], [7.377, 10.092, 23.908], [6.229, 1.346, 23.494], [8.983, 10.1, 20.274], [3.565, 6.6, 22.395], [7.776, 3.115, 18.709], [8.811, 10.098, 22.373], [2.122, 3.095, 23.919], [1.416, 1.726, 18.786], [0.862, 6.882, 19.287], [2.302, 6.443, 16.472], [6.23, 4.848, 23.491], [10.179, 3.097, 23.849], [0.974, 4.845, 23.484], [3.938, 1.404, 18.176], [6.412, 3.112, 20.178], [2.139, 10.172, 16.545], [4.974, 1.354, 21.912], [4.975, 8.348, 21.911], [7.378, 6.598, 23.905], [2.12, 6.598, 23.911], [3.827, 10.191, 20.242], [7.694, 8.347, 22.087], [10.222, 1.351, 21.893], [7.34, 10.185, 16.113], [9.099, 4.817, 18.196], [10.222, 8.352, 21.894], [6.27, 8.29, 17.937], [6.313, 6.643, 19.832], [6.231, 8.345, 23.489], [7.583, 6.644, 17.962], [7.378, 3.099, 23.907], [0.974, 8.349, 23.482], [3.81, 6.508, 20.222], [3.563, 10.101, 22.394], [4.934, 10.101, 23.866], [6.299, 10.06, 19.731], [2.119, 10.098, 23.915], [2.548, 10.293, 18.364], [9.008, 6.596, 20.254], [5.279, 1.277, 19.784], [6.607, 4.695, 18.143], [10.18, 6.599, 23.849], [4.934, 6.599, 23.871], [9.317, 3.1, 20.186], [5.101, 8.34, 19.694], [8.903, 8.393, 18.116], [2.613, 6.444, 18.33], [1.43, 4.508, 18.727], [10.284, 5.057, 19.742], [8.811, 3.098, 22.374], [10.242, 1.144, 19.733], [2.446, 1.35, 22.099], [10.222, 4.846, 21.896], [9.033, 1.349, 18.19], [2.449, 8.351, 22.101], [4.972, 4.852, 21.911], [0.874, 9.845, 19.424], [10.178, 10.104, 23.848], [7.693, 1.347, 22.096], [7.803, 6.504, 16.102], [7.558, 10.104, 17.966], [5.844, 10.369, 10.764], [3.493, 8.369, 18.372], [6.366, 2.035, 15.332], [4.568, 8.928, 15.712], [9.521, 8.857, 14.95], [7.394, 7.501, 11.307], [4.088, 5.236, 14.903], [7.873, 5.867, 13.512], [3.969, 4.791, 18.166], [1.412, 1.444, 14.745], [10.448, 5.423, 15.849], [2.704, 3.281, 12.11]]}, "structure_after_r2SCAN": {"cell_angstrom": [10.5, 10.5, 29.0], "elements": "O O O O O Si Si O O O O O O O Si O O Si O O O Si Si Si Si O O Si O O O Si O Si O O O O O O O Si O O O Si O Si O O Si Si O O Si O Si O O Si Si O O O Si O Si O O Si O Si Hf Hf Hf Hf Hf O O O O Hf O O Hf O Hf Hf Hf O O O O Hf O Hf O O O O O O O O O O O O O O O Hf Hf O Hf O Hf O O O Hf O Hf O O O O Hf O Hf O Hf Hf Hf O O O O O O O O O Hf Rb O Rb Rb Rb O Rb Rb O Rb Rb O", "tags": "111011110011111000011110100010110000011011011000010000010010110001100001212121212122212122111222111222212211211212212212111122111111212212212211111111111111", "positions_angstrom": [[2.957, 8.599, 12.44], [2.356, 7.518, 10.113], [2.147, 4.567, 9.86], [6.349, 4.383, 5.563], [6.854, 8.893, 9.087], [3.143, 7.256, 11.474], [1.87, 4.472, 11.426], [4.769, 7.196, 11.278], [3.03, 7.819, 5.916], [0.044, 4.913, 8.294], [10.411, 0.266, 9.81], [8.007, 3.474, 11.894], [8.927, 9.724, 11.742], [6.15, 5.121, 11.37], [2.567, 10.116, 11.858], [4.617, 9.996, 6.084], [5.6, 1.878, 5.57], [1.66, 4.864, 8.35], [2.139, 3.711, 7.318], [2.502, 5.871, 12.112], [9.935, 7.296, 12.114], [6.467, 3.53, 11.218], [2.465, 8.85, 9.178], [7.954, 4.515, 5.828], [6.204, 6.618, 10.647], [3.749, 8.804, 8.264], [10.024, 2.492, 7.249], [2.183, 3.877, 5.697], [6.489, 2.886, 9.764], [4.959, 3.397, 7.643], [1.008, 10.372, 12.259], [9.504, 3.18, 11.27], [3.728, 3.622, 5.267], [8.817, 10.15, 5.964], [9.662, 0.844, 5.232], [1.021, 2.878, 5.102], [1.15, 9.013, 8.262], [3.938, 2.652, 14.376], [6.329, 6.366, 9.076], [2.187, 6.271, 7.755], [0.246, 4.187, 11.732], [3.883, 2.366, 12.801], [5.723, 0.973, 8.042], [9.568, 8.328, 9.656], [2.707, 10.046, 10.265], [6.803, 7.678, 8.114], [1.872, 5.429, 5.288], [10.202, 9.527, 8.746], [5.679, 7.827, 6.945], [3.521, 0.75, 12.538], [5.149, 3.364, 6.015], [10.038, 2.383, 5.621], [9.385, 9.998, 7.465], [8.171, 4.303, 7.443], [5.798, 0.552, 6.46], [4.05, 2.056, 9.903], [9.48, 3.697, 8.191], [8.848, 3.365, 5.081], [9.841, 1.738, 11.911], [4.233, 8.568, 6.75], [8.996, 8.121, 11.172], [9.314, 3.138, 9.693], [7.244, 10.468, 6.08], [8.555, 5.945, 5.311], [9.135, 7.288, 6.03], [5.438, 2.764, 12.269], [5.153, 2.318, 8.844], [8.223, 7.359, 7.389], [0.26, 7.228, 6.208], [1.817, 6.752, 6.243], [8.934, 8.699, 5.229], [10.145, 0.236, 11.399], [2.24, 1.372, 22.618], [6.552, 4.954, 18.926], [4.834, 3.122, 21.533], [11.385, 8.408, 18.93], [10.082, 6.622, 21.51], [5.048, 3.108, 19.335], [3.718, 4.871, 21.238], [7.839, 1.61, 17.31], [8.963, 4.873, 21.226], [4.16, 3.101, 17.594], [6.205, 3.126, 23.007], [8.647, 10.117, 23.043], [7.499, 1.371, 22.63], [10.267, 10.15, 19.421], [4.835, 6.624, 21.531], [9.057, 3.145, 17.884], [10.08, 10.122, 21.509], [3.391, 3.12, 23.054], [2.687, 1.758, 17.882], [2.14, 6.898, 18.453], [3.474, 6.508, 15.652], [7.5, 4.872, 22.627], [11.449, 3.122, 22.985], [2.244, 4.87, 22.62], [5.222, 1.352, 17.269], [7.673, 3.139, 19.344], [3.131, 10.07, 15.822], [6.244, 1.378, 21.048], [6.245, 8.372, 21.046], [8.648, 6.622, 23.041], [3.39, 6.623, 23.047], [5.088, 10.212, 19.402], [8.964, 8.372, 21.222], [11.492, 1.376, 21.028], [8.817, 10.31, 15.334], [10.463, 4.688, 17.344], [11.492, 8.376, 21.03], [7.618, 8.308, 17.146], [7.542, 6.671, 19.073], [7.501, 8.37, 22.625], [8.957, 6.715, 17.314], [8.648, 3.123, 23.043], [2.243, 8.373, 22.618], [5.049, 6.516, 19.36], [4.833, 10.125, 21.53], [6.204, 10.125, 23.002], [7.551, 10.1, 18.914], [3.389, 10.123, 23.051], [3.798, 10.288, 17.549], [10.257, 6.618, 19.325], [6.531, 1.314, 18.923], [7.931, 4.772, 17.369], [11.45, 6.623, 22.984], [6.204, 6.624, 23.006], [10.58, 3.111, 19.373], [6.377, 8.373, 18.83], [10.248, 8.504, 17.321], [3.866, 6.447, 17.493], [2.766, 4.517, 17.939], [11.587, 5.056, 18.869], [10.081, 3.123, 21.51], [11.549, 1.19, 18.91], [3.716, 1.375, 21.235], [11.492, 4.871, 21.032], [10.348, 1.39, 17.363], [3.719, 8.376, 21.237], [6.242, 4.877, 21.047], [2.212, 9.908, 18.746], [11.448, 10.128, 22.984], [8.963, 1.372, 21.232], [9.392, 6.515, 15.523], [8.878, 10.144, 17.177], [5.91, 10.429, 10.75], [4.779, 8.381, 17.505], [6.824, 1.551, 14.707], [4.957, 8.675, 14.582], [10.832, 8.561, 14.429], [7.437, 7.462, 11.326], [5.029, 5.14, 14.098], [8.289, 5.777, 13.385], [5.261, 4.82, 17.242], [1.33, 1.371, 15.004], [11.708, 5.238, 14.809], [2.668, 3.288, 12.181]]}, "run_times": ["melt and quench of 2 cells with the learned potential PET-MAD, 64 runs (156 atoms): 2,021 to 5,232 s each on 4 vCPUs (AMD EPYC, Intel Xeon).", "r²SCAN relaxation, 121 runs (156 atoms): 140 to 1,164 s each on 16 vCPUs (AMD EPYC, Intel Xeon).", "HSE06 single point, 4 runs (156 atoms): 389 to 1,005 s each on 16 vCPUs (AMD EPYC, Intel Xeon)."]}